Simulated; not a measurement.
{"formula": "La6As2P3Se", "space_group": "C2/m", "property": "optical response and colour of a metal", "method": {"name": "r²SCAN+rVV10", "program": "dft", "known_error": "In our tests on 21 metals, its reflectance near 633 nm missed the measured one by 4 percentage points in the median, but by 19 to 28 in copper, TiN and AuAl₂, and in an earlier test by 38 in VN."}, "notes": ["The spectrum is that of independent particles, without local fields or spin–orbit coupling. The free electrons' damping isn't calculated, but taken as 0.1 eV. The transitions between bands are smeared by 0.1 eV, and their lifetimes, which would smooth peaks and dips, are left out.", "A reflectance is a flat surface's at normal incidence, and the colour is that of its mirror reflection in daylight. They and ε are means over polarisations. The film is free-standing and has that mean ε, and the sunlight is AM1.5G. The sphere is far smaller than the wavelength, and a value for a range is a mean over photon energy.", "r²SCAN+rVV10 misplaces the f levels of La, so the transitions from or to them are unreliable.", "The lowest plasmon is taken as the first energy at which ε₁ rises through zero with an ε₂ under 2, or under 5 if that zero is sharp. The strongest peak of energy loss can lie far higher."], "values": {"unscreened_plasma_energy_of_free_electrons_eV": 2.87, "least_unscreened_plasma_energy_over_polarisations_eV": 2.8, "polarisation_of_plasmon_and_onset": "none, as they are those of the mean ε", "lowest_plasmon_eV": 0.87, "interband_onset_eV": null, "width_of_clear_window_above_plasmon_eV": 0.35, "reflectance_percent": {"450 nm": 30, "550 nm": 30, "633 nm": 32, "650 nm": 32}, "permittivity_at_633_nm": {"ε1": 8.7, "ε2": 7.0}, "interband_ε2": {"0.5 eV": 0.53, "0.75 eV": 0.21, "1 eV": 0.2, "1.25 eV": 1.2, "1.5 eV": 4.0, "2 eV": 6.9, "3 eV": 7.2, "5 eV": 7.8}, "colour_CIELAB": {"L*": 62, "a*": 2, "b*": 0, "C*": 2}, "sunlight_absorbed_by_an_opaque_piece_percent": 68, "daylight_through_a_10_nm_film_percent": 49, "width_of_hyperbolic_range_eV": 0.0, "absorption_of_a_small_sphere_in_water_um2_per_um3": {"400 to 700 nm": 9.9, "700 to 1350 nm": 2.9}, "mean_interband_ε2_from_800_to_2500_nm": 1.1}, "structure": {"cell": {"a": 18.787, "b": 4.306, "c": 8.627, "beta": 103.37}, "sites": [["La", "4i", 0.166, 0, 0.086], ["La", "4i", 0.1699, 0, 0.5813], ["La", "4i", 0.4986, 0, 0.7593], ["As", "4i", 0.3346, 0, 0.1689], ["P", "2a", 0, 0, 0], ["P", "4i", 0.3345, 0, 0.6661], ["Se", "2c", 0, 0, 0.5]], "relaxed_in": "r²SCAN+rVV10", "starting_structure": "a calculated one from the Alexandria database"}, "ground_state": {"method": "r²SCAN+rVV10", "program": "dft", "energy_above_hull_meV_per_atom": 4, "magnetic_order": "none"}, "notes_on_the_results": {"notes": ["The free electrons' plasma energy is 2.87 eV (2.9 along b, 2.9 perpendicular to the ab plane and 2.8 along a). With the transitions between bands, the lowest plasmon lies at 0.87 eV, where the mean ε₁ rises through zero and ε₂, with the free electrons' part, is 1.4.", "Up to 8 eV, the mean ε₂ of the transitions between bands has local peaks of 10 at 4.3 eV and 8.8 at 6.4 eV. It is already over 1 at 0.3 eV, the lowest energy that is looked at, so no onset is given. But it falls under 1 higher up. Counting only energies below 5 eV, it stays there longest from 0.43 eV, and that stretch ends at 1.22 eV. It stays under 1 from the plasmon up to 1.22 eV, which is a clear window of 0.35 eV.", "Between 0.5 and 5 eV, a small sphere of it in water absorbs with its most prominent peak at 0.77 eV, where its cross-section for each volume is 41 μm² per μm³ and ε is −3.4 + 1.9i for the polarisation that absorbs most. The sphere's plasmon needs ε₁ near −3.5 and a small ε₂."]}, "run_times": {"this_property": ["r²SCAN+rVV10 single point with independent-particle optics (12 atoms, 200 k-points, 100-point k-mesh for the optics, 230 bands, k·p interpolation between the k-points): 98 s on 16 vCPUs (AMD EPYC)."]}}